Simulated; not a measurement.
{"formula": "GaTe", "space_group": "C2/m", "property": "effective masses", "method": {"name": "r²SCAN+rVV10 without spin–orbit coupling or phonons, as the bare bands' conductivity masses, averaged over each edge's carriers at 300 K", "program": "The DFT code and BoltzTraP2 26.3.1"}, "notes": ["The layers lie in the ab plane.", "A carrier's mass is the harmonic mean over directions.", "The distance to the next band is the least at one k-point, among the states within 0.1 eV of the edge.", "Spin–orbit coupling on its heavy atoms can change the masses markedly.", "Coordinates of k are in the reciprocal axes of the conventional cell.", "The remaining notes are on the crystal's structure and ground state.", "A crystal with this formula and space group has been made, but this one began from another, predicted structure, and needn't have the same arrangement of atoms."], "caution": "Some of these results are doubtful; see the notes after them.", "structure": {"cell": {"a": 10.251, "b": 4.079, "c": 6.315, "beta": 103.07}, "sites": [["Ga", "4i", 0.1083, 0, 0.4527], ["Te", "4i", 0.3303, 0, 0.7817]], "relaxed_in": "r²SCAN+rVV10", "starting_structure": "a calculated one from the Alexandria database"}, "values": {"electron_mass_mₑ": 0.29, "electron_masses_by_direction_mₑ": {"along b": 0.17, "normal to the ab plane": 0.31, "along a": 0.72}, "electron_mass_within_layers_mₑ": 0.28, "electron_density_of_states_mass_mₑ": 0.33, "effective_density_of_conduction_states_at_300_K_per_cm3": 4.8e+18, "conduction_bottom_at": "zone-boundary point k = (0, 0, 0.5)", "distance_to_the_next_conduction_band_eV": 0.97, "hole_mass_mₑ": 0.3, "hole_masses_by_direction_mₑ": {"at 10° from [10−1]": 0.14, "along b": 0.61, "at 17° from [101]": 0.8}, "hole_mass_within_layers_mₑ": 0.31, "hole_density_of_states_mass_mₑ": 0.4, "effective_density_of_valence_states_at_300_K_per_cm3": 6.4e+18, "valence_top_at": "zone-boundary point k = (1, 0, 0)", "distance_to_the_next_valence_band_eV": 0.95}, "measured": ["Measured on GaTe (monoclinic, C2/m): hole mass 1.34 m_e."], "ground_state": {"method": "r²SCAN+rVV10", "program": "dft", "energy_above_hull_meV_per_atom": 88, "magnetic_order": "none"}, "notes_on_the_results": {"notes": ["The gap of these bands, 0.16 eV, is well under HSE06's with spin–orbit coupling, 0.43, so a light band's mass is probably too light.", "The remaining notes are on the crystal's structure and ground state.", "The crystal lies 88 meV per atom above another structure of this formula, a measured one (COD 2107252) in space group C2/m too but with its atoms arranged differently.", "In r²SCAN+rVV10, a gap as narrow as this crystal's is often half the real one, or less."], "on_the_method": {"known_error": "These bands' gap is far from HSE06's, which our tests don't cover, and a light band's mass can then be off by a factor of two or more."}}, "run_times": {"this_property": ["r²SCAN+rVV10 single point with band energies (4 atoms, 192 k-points, bands at 137 k-points): 11 s on 4 vCPUs (AMD EPYC).", "r²SCAN+rVV10 single point with band energies, 4 runs (4 atoms, 192 k-points): from 6 s (bands at 258 k-points) to 7 s (bands at 285 k-points) on 16 vCPUs (AMD EPYC), summing to 25 s.", "BoltzTraP2, band interpolation and Boltzmann transport (4 atoms, 2 bands, 640 irreducible k-points): 9 s on 4 vCPUs (AMD EPYC).", "Together these used 8.0 vCPU-minutes."]}}